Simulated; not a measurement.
{"property": "migration barrier of a dopant or an impurity", "host": "BeO", "host_structure": "wurtzite", "guest": "Cu", "defect": "interstitial Cu", "charge": 1, "unpaired_electrons": 0, "choice_of_charge": "A rough first look in r²SCAN tried the charges +2, +1 and 0. This one was taken as the lowest of those over part of the gap. It needn't be the stable one at a given Fermi level.", "definition": "The highest point of the lowest path that was found on which the guest can travel without end in at least one direction, counted from the defect's lowest form (a form is a relaxed local minimum), at a fixed charge and spin. As for diffusion in equilibrium, the path needn't pass through that form, though a guest that starts there has to get out of it first. The guest may take a host atom's site while that atom stays beside it (within 3.3 Å for the lowest form, unless the path has a lower one, and about 4.6 Å on the way, or 0.3 Å more in the larger cell). It leaves out the energy to form the defect, and any trapping at others.", "method": "Plane-wave PAW DFT in our DFT code, on the host's r²SCAN lattice, with the supercell fixed and all atoms free. Forms were relaxed from many starts and joined by climbing-image elastic bands, in r²SCAN at 420 eV, in 144 sites with one mean-value k-point. The search then went on from its low forms and hops in 432 sites with the Γ point. In all it took 86 relaxations and 81 bands in r²SCAN. r²SCAN's barrier is from single points on the deciding structures, at 520 eV with one mean-value k-point. HSE06's adds to each of those the change from r²SCAN to HSE06 in the 144-site cell, where both relaxed the forms and the bands. HSE06 had no search of its own. The barrier has no spin polarisation. Single points at 420 eV, with the searches' k-points, then tested the lowest form and the highest saddle against r²SCAN's triplet and, if that lay under 2.5 eV above, against a start with opposite spins. Warnings about magnetism can come from those. A charged cell has a uniform background, and no correction, which would nearly cancel in a barrier. There is no zero-point, thermal, spin–orbit or added dispersion term.", "known_errors": "Against measured barriers of interstitials, r²SCAN missed 13 in covalent semiconductors, mostly silicon, by 0.11 eV on average (at worst 0.75 too low); 5 of H, Li and He in TiO₂, SnO₂ and In₂O₃ by 0.42 eV on average (at worst 1.15 too low); and 10 loosely measured ones, most in nitrides, by 0.43 eV on average (at worst 1.15 too low). HSE06 did about as well. None was of a halogen or in HfO₂, ZrO₂ or Al₂O₃, and a measured barrier can include trapping or be along a harder direction. The search can miss a lower form or path. A second one, with other random starts and twice the effort, moved 3 of 97 barriers by over 0.1 eV. VASP, on the same structures, came within 0.02 eV of 18 r²SCAN barriers of closed-shell defects in hosts with a gap, on average, and 0.11 at worst.", "migration_barrier_eV": {"r2SCAN": 0.41, "HSE06": 0.39}, "r2SCAN_barrier_is_for_travel": "within the (0 0 1) plane", "directions": {"about": "These are r²SCAN's as relaxed, and those by extent count from form A. Directions and planes are in the conventional cell, and stand for their equivalents, which together may span more dimensions than one path does. All but the lowest had a lighter search, and so are upper bounds.", "r2SCAN_barriers_by_extent_of_travel_eV": {"within the (0 0 1) plane": 0.41, "in all three dimensions": 0.88}}, "path": {"about": "Structures and energies here are r²SCAN's as relaxed, before the final single points, and energies count from form A. A letter stands for all of a form's copies by symmetry, and a hop may be taken either way. Up to five of the lowest forms are listed, with those on the path. Other atoms than those named may lie well off their sites.", "forms": {"A": {"r2SCAN_energy_eV": 0.0, "is": "Cu between the sites. Nearest to the guest are 3 O at 1.78 to 1.97 Å, 1 Be at 1.94 Å, 4 Be at 2.19 to 2.22 Å and 2 O at 2.22 Å."}, "B": {"r2SCAN_energy_eV": 0.2, "is": "Cu 0.5 Å from a site of Be, with a displaced Be atom 2.1 Å from it. Nearest to the guest are 2 O at 1.80 to 1.81 Å, 1 Be at 2.07 Å and 2 O at 2.16 Å."}, "C": {"r2SCAN_energy_eV": 0.22, "is": "Cu on a site of Be, with a displaced Be atom 2.0 Å from it. Nearest to the guest are 4 O at 1.88 to 2.05 Å and 1 Be at 2.01 Å."}, "D": {"r2SCAN_energy_eV": 0.33, "is": "Cu on a site of Be, with a displaced Be atom 3.3 Å from it. Nearest to the guest are 4 O at 1.88 to 2.07 Å and 1 Be at 2.07 Å."}, "E": {"r2SCAN_energy_eV": 0.49, "is": "Cu 0.6 Å from a site of Be, with a displaced Be atom 2.0 Å from it. Nearest to the guest are 2 O at 1.78 to 1.79 Å, 1 Be at 2.02 Å and 1 O at 2.22 Å."}}, "hops": [{"hop": 1, "between": ["A", "A"], "largest_moves": "Cu by 1.1 Å, Be by 1.0 Å and Be by 1.0 Å", "r2SCAN_energies_along_it_eV": [0.0, 0.31, 0.41, 0.31, 0.0], "is_the_highest": true}, {"hop": 2, "between": ["A", "A"], "largest_moves": "Cu by 1.6 Å", "r2SCAN_energies_along_it_eV": [0.0, 0.09, 0.12, 0.09, 0.0]}], "a_sequence_of_hops_that_repeats": [1, 2], "at_the_highest_saddle": "Nearest to the guest are 3 O at 1.89 to 1.90 Å, 4 Be at 2.08 to 2.24 Å and 3 O at 2.26 to 2.31 Å."}, "r2SCAN_as_relaxed_by_sites_in_the_supercell_eV": {"144": 0.42, "432": 0.41, "144, for the larger cell's form and saddle": 0.42}, "structures": {"about": "The cells are the host's r²SCAN ones. The atoms are those within 4.5 Å of the guest, in Å from it, as r²SCAN relaxed them. The saddle needn't lie beside the lowest form.", "space_group": "P6_3mc (186)", "conventional_cell_ang": [[2.69, 0.0, 0.0], [-1.345, 2.33, 0.0], [0.0, 0.0, 4.37]], "supercell_ang": [[0.0, 13.979, 0.0], [-12.106, 6.99, 0.0], [0.0, 0.0, 17.479]], "lowest_form": ["Cu 0.00 0.00 0.00", "O 0.84 -0.48 1.50", "Be 0.87 -0.50 -1.66", "O -0.64 -1.28 -1.34", "O 0.79 1.19 -1.34", "Be -2.03 -0.45 -0.70", "Be -0.62 1.99 -0.70", "Be -0.56 -1.30 1.71", "Be 0.84 1.14 1.71", "O -1.93 -0.45 1.01", "O -0.57 1.90 1.01", "O -1.94 1.12 -1.22", "Be -1.94 1.12 1.57", "O 2.18 -1.26 -1.30", "Be -0.58 -2.80 -0.66", "Be 2.14 1.90 -0.66", "O -0.57 -2.77 1.00", "O 2.11 1.88 1.00", "Be 2.18 -1.26 1.64", "Be -0.69 -1.29 -2.97", "Be 0.77 1.25 -2.97", "O 0.79 -0.45 -3.30", "Be 2.12 -2.79 -0.65", "Be 3.48 -0.45 -0.65", "O -0.61 -1.26 3.30", "O 0.78 1.16 3.30", "O 2.13 -2.77 1.00", "O 3.47 -0.46 1.00", "Be -1.94 1.12 -2.88", "O -3.30 -1.23 -1.21", "O -0.58 3.48 -1.21", "O 0.77 -3.55 -1.20", "O 3.46 1.10 -1.20", "Be -3.28 -1.23 1.55", "Be -0.57 3.46 1.55", "Be 0.79 -0.46 3.74", "Be -3.29 1.90 -0.65", "O -1.91 1.10 3.20", "O -3.26 1.89 1.00", "Be 0.79 -3.55 1.55", "Be 3.47 1.10 1.55", "Be 2.28 -1.32 -2.95", "O -1.95 -0.44 -3.42", "O -0.60 1.91 -3.42", "O 2.19 -1.26 3.29", "O -1.92 -3.56 -1.19", "O 2.12 3.45 -1.19", "Be -1.94 -0.45 3.77", "Be -0.58 1.90 3.77", "Be -1.92 -3.56 1.54", "Be 2.12 3.44 1.54", "Be -3.28 -2.79 -0.65", "Be 0.78 4.23 -0.65", "O -3.26 -2.78 1.00", "O 0.77 4.22 1.00", "O -0.58 -2.81 -3.42", "O 2.15 1.91 -3.42"], "highest_saddle": ["Cu 0.00 0.00 0.00", "O 0.00 1.18 -1.48", "O -1.37 0.31 1.28", "O 1.37 0.31 1.28", "Be -1.43 0.30 -1.49", "Be 1.43 0.30 -1.48", "Be 0.00 1.15 1.74", "Be 0.00 -2.12 -0.73", "O 0.00 -2.04 0.96", "O -1.36 -1.30 -1.34", "O 1.36 -1.30 -1.34", "Be -1.38 -1.26 1.60", "Be 1.38 -1.26 1.60", "Be 0.00 2.68 -0.69", "O 0.00 2.62 0.97", "O -2.74 1.10 -1.31", "O 2.74 1.10 -1.31", "Be 0.00 1.16 -3.09", "Be -2.71 1.08 1.55", "Be 2.71 1.08 1.55", "Be -2.71 -2.04 -0.69", "Be 2.71 -2.04 -0.69", "O 0.00 1.11 3.31", "O -2.68 -2.03 0.96", "O 2.69 -2.03 0.96", "Be -1.36 -1.37 -2.98", "Be 1.36 -1.37 -2.98", "O -1.38 0.29 -3.37", "O 1.38 0.29 -3.37", "O -1.35 -1.29 3.22", "O 1.35 -1.29 3.22", "O 0.00 -3.62 -1.24", "Be -2.69 2.64 -0.68", "Be 2.70 2.64 -0.68", "O -1.35 3.41 -1.24", "O 1.35 3.41 -1.24", "O -2.69 2.63 0.96", "O 2.69 2.63 0.96", "Be 0.00 -3.60 1.51", "Be -1.35 3.41 1.51", "Be 1.35 3.41 1.51", "Be -1.37 0.30 3.73", "Be 1.37 0.30 3.73", "O 0.00 -2.07 -3.47", "Be -4.05 0.30 -0.68", "Be 4.05 0.30 -0.68", "O -4.04 0.30 0.96", "O 4.04 0.30 0.96", "Be -2.81 1.14 -2.97", "Be 2.81 1.14 -2.97", "Be 0.00 -2.05 3.73", "O -2.72 1.09 3.21", "O 2.73 1.09 3.21", "O 0.00 2.68 -3.48", "O -4.03 -1.25 -1.24", "O 4.03 -1.25 -1.24", "Be -4.03 -1.25 1.50", "Be 4.04 -1.25 1.50"]}, "warnings_in_any_run_including_those_set_aside": {"cutoff_below_recommended": "The cutoff of 420 eV is below the recommended 500 eV.", "changed_orbitals": "An atom's p, d or f electrons moved to other orbitals or atoms between two SCF runs.", "neb_end_point": "The first end point is at least 0.181 eV higher than another geometry on the same side of the energy maximum, so the barrier from this end point is underestimated."}, "run_times": ["a first look at one charge, with several r²SCAN relaxations side by side, in our DFT code (145 atoms): 283 s on 16 vCPUs (AMD EPYC).", "a stretch of the search, which is many r²SCAN relaxations and elastic bands, in our DFT code, 3 runs (145 to 433 atoms): 510 to 6,190 s each on 16 vCPUs (AMD EPYC).", "r²SCAN single point, in our DFT code, 2 runs (145 atoms): 24 to 29 s each on 16 vCPUs (AMD EPYC).", "r²SCAN single point, at the higher cutoff and on the finer mesh, in our DFT code, 2 runs (433 atoms): 76 to 97 s each on 16 vCPUs (AMD EPYC).", "relaxations in r²SCAN and then in HSE06, in our DFT code (145 atoms): 73 s on 16 vCPUs (AMD EPYC).", "elastic bands in r²SCAN and then in HSE06, with their ends' relaxations, in our DFT code (145 atoms): 329 s on 16 vCPUs (AMD EPYC).", "HSE06 single point, in our DFT code (145 atoms): 53 s on 16 vCPUs (AMD EPYC).", "r²SCAN single points that test a closed shell against spin-polarised states, in our DFT code, 3 runs (145 to 433 atoms): 70 to 280 s each on 16 vCPUs (AMD EPYC)."]}